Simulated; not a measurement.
{"formula": "Rb2In3", "space_group": "I4/mmm", "property": "surface energy and band edges", "of": {"face": "(1 0 2)", "termination": "RbIn2, with Rb2In2 at 1.51 Å beneath it as cut"}, "method": {"name": "r²SCAN on a slab, with HSE06 for the band edges that are marked so", "program": "dft", "known_error": "In our tests on ten faces, ionisation energies were on average 0.4 eV off in HSE06 and 0.8 in r²SCAN, and up to 1.1 and 1.7 too low (MgO), and seven faces' affinities 0.3 and 0.4 eV off on average, and up to 0.9 and 1.2; the surface energy is untested."}, "notes": ["The band edges given are the crystal's own.", "The surface stress is rough: in our test on one face of a metal, it went from 0.8 to 1.9 N/m with the mesh and the thickness.", "The cut isn't flat, but goes round some atoms.", "The cut breaks 23.3 Rb–In (3.83 to 4.23 Å), 4.1 Rb–Rb (3.49 to 4.12 Å) and 1.4 In–In (2.83 Å) bonds per nm², for the two new faces together.", "The slab is bare and stoichiometric. A learned potential (PET-OMat) chose its cut and starting positions, from which r²SCAN relaxed it, with its middle held. A reconstruction may have been missed."], "caution": "Some of these results are doubtful; see the notes after them.", "values": {"surface_energy_J_per_m2": 0.28, "ionisation_energy_eV": 1.94, "electron_affinity_eV": 1.67, "ionisation_energy_hse06_eV": 2.08, "electron_affinity_hse06_eV": 1.59, "work_function_eV": 2.02, "gap_at_face_eV": 0.0, "tensile_surface_stress_averaged_over_directions_N_per_m": 0.1, "outer_atoms_move_out_from_slab_middle_A": {"Rb": 0.0, "In": {"least": -0.15, "greatest": 0.08}}}, "structure": {"cell": {"a": 6.914, "c": 15.941}, "sites": [["Rb", "4d", 0, 0.5, 0.25], ["Rb", "4e", 0, 0, 0.3905], ["In", "4e", 0, 0, 0.1468], ["In", "8i", 0.2956, 0, 0]], "relaxed_in": "r²SCAN", "starting_structure": "a calculated one from the Materials Project", "slab": {"atoms": 60, "thickness_A": 15.7, "surface_cell": {"a": 6.91, "b": 21.1, "gamma": 90.0}}}, "ground_state": {"method": "r²SCAN", "program": "dft", "energy_above_hull_meV_per_atom": 0, "magnetic_order": "none"}, "notes_on_the_results": {"notes": ["Relaxing moves Rb atoms by up to 5.2 Å, so the values are of a face that has rearranged, and may no longer end as it was cut.", "Relaxed in a learned potential, the crystal itself gains a little by distorting, which may have lowered this surface energy by up to 0.02 J/m².", "The face has states of its own at the Fermi level. Moments or a larger reconstruction could open a gap and lower the energy.", "HSE06 was run on a mesh that is coarse for a slab with no gap, so its band edges are less sure.", "The remaining notes are on the crystal's structure and ground state.", "In r²SCAN, a gap as narrow as this crystal's is often half the real one, or less."]}, "run_times": {"this_property": ["The learned potential PET-OMat, first guess at the structure, which DFT may not use (10 atoms): 8 s on 4 vCPUs (AMD EPYC).", "The learned potential PET-OMat, screening and relaxations of candidate slabs, 3 runs (at most 128 atoms): from 93 s (1 face) to 10 min (12 faces) on 16 vCPUs (AMD EPYC), summing to 14 min.", "r²SCAN relaxation in a fixed cell, 11 runs (cell with vacuum): from 32 s (50 atoms, 9 k-points, 6 steps) to 4.3 min (60 atoms, 12 k-points, 8 steps) on 16 vCPUs, summing to 20 min.", "r²SCAN single point, 14 runs: from 15 s (50 atoms, 9 k-points, cell with vacuum) to 4.3 min (60 atoms, 24 k-points, cell with vacuum) on 16 vCPUs, summing to 16 min.", "r²SCAN single point, 4 runs: from 19 s (10 atoms, 63 k-points) to 61 s (30 atoms, 9 k-points, cell with vacuum) on 4 vCPUs (Intel Xeon), summing to 2.6 min.", "HSE06 single point with band energies, 2 runs (10 atoms, 75 k-points): 39 s (bands at 3 k-points) and 44 s (bands at 5 k-points) on 16 vCPUs (AMD EPYC).", "r²SCAN single point with band energies (10 atoms, 75 k-points, bands at 1 k-point): 13 s on 4 vCPUs (Intel Xeon).", "r²SCAN single point with band energies (50 atoms, 9 k-points, bands at 14 k-points, cell with vacuum): 99 s on 16 vCPUs (Intel Xeon).", "HSE06 single point, 4 runs (cell with vacuum): from 66 s (20 atoms, 9 k-points) to 3.5 min (40 atoms, 3 k-points) on 16 vCPUs (Intel Xeon), summing to 8.8 min.", "Together these used 16 vCPU-hours.", "These runs were for 4 cuts of its faces together."]}}